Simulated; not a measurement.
{"formula": "Ca2InNbO6", "space_group": "P2_1/c", "property": "the electronic and static permittivities, Born charges and optical vibrations at Γ", "method": {"name": "the dielectric response, starting from the crystal as relaxed in RPBE", "program": "our DFT code", "run_in": "RPBE", "as_run": ["Our DFT code calculated the response to a field and the vibrations at Γ by perturbation theory in RPBE, for the relaxed crystal."], "by_quantity": ["birefringence: RPBE, of the electrons alone, at long wavelengths; in size", "refractive index: RPBE, of the electrons alone, at long wavelengths"], "in_general": "Perturbation theory gives the electronic permittivity and, except in most magnets, the Born charges. Where it can't take the ground state's functional, another stands in. Harmonic vibrations give the ions' part. Against measurements, r²SCAN's electronic permittivity was typically 5% off (HSE06's 2%), at worst 31% high or 66% low, and the top frequency 3%. Across 120 crystals, r²SCAN's static permittivity was typically 4% off below 20, and 21% above. Our DFT code gives the electrons' response and force constants. A repeat uses VASP. Our own scripts take slopes where runs give only forces or Berry phases, impose symmetry and sum rules, find the modes, and apply Gonze and Lee's formulas."}, "notes": ["Our DFT code calculated the response to a field and the vibrations at Γ by perturbation theory in RPBE, for the relaxed crystal."], "values": {"electronic_permittivity": 4.8, "static_permittivity": 39.1, "refractive_index": 2.192, "birefringence": 0.029, "lowest_optical_vibration_at_Γ_in_cm⁻¹": 87, "highest_vibration_at_Γ_without_the_longitudinal_shift_in_cm⁻¹": 716, "highest_vibration_at_Γ_with_the_longitudinal_shift_in_cm⁻¹": 716}, "structure": {"cell": {"a": 5.615, "b": 5.816, "c": 9.842, "beta": 124.86}, "sites": [["Ca", "4e", 0.2604, -0.0526, 0.747], ["In", "2a", 0, 0, 0], ["Nb", "2d", 0.5, 0, 0.5], ["O", "4e", 0.1575, -0.0408, 0.2625], ["O", "4e", 0.2608, 0.189, 0.5507], ["O", "4e", 0.3747, 0.714, 0.5597]], "relaxed_in": "RPBE", "starting_structure": "a measured one from the Crystallography Open Database"}, "notes_on_the_results": {"notes": ["Electronic permittivity ε∞, with the ions held: 4.86 along b, and from 4.73 to 4.82 in the plane of a and c, with a mean of 4.80. Well below the gap and above the vibrations, the mean gives a refractive index of 2.192, and the birefringence is 0.029.", "Born charges in e, as means over directions: Ca +2.47 (principal values +2.28, +2.42 and +2.71), In +4.06, Nb +6.79, O1 −2.63 (principal values −4.22, −2.00 and −1.67), O2 −2.62 (principal values −4.22, −1.89 and −1.76), O3 −2.65 (principal values −4.37, −1.82 and −1.75).", "Static permittivity, with the ions free and the cell held: 31.6 along b, and from 30.9 to 54.7 in the plane of a and c, with a mean of 39.1. Of the 34.3 that the ions add to the mean, 8.77 comes from the vibration at 87 cm⁻¹ (kinetic energy 48% O, 26% In and 16% Ca), 4.95 from that at 176 cm⁻¹ (55% O, 27% In and 12% Nb) and 2.89 from that at 167 cm⁻¹ (61% O, 19% Ca and 12% Nb). The polar vibrations' mean frequency, weighted by what each adds and taken over inverse squares, is 132 cm⁻¹.", "Optical vibrations at Γ, without the longitudinal shift, run from 87 to 716 cm⁻¹, and number 57. The lowest one's kinetic energy is 48% O, 26% In and 16% Ca, and the highest one's 100% O. With the field that a long polar wave brings, the polar vibrations reach 681 cm⁻¹ at most, so the highest frequency is still the 716 of one that isn't polar."]}, "run_times": {"this_calculation": ["Our DFT code, RPBE DFPT Γ-point phonons, permittivity and Born charges with their ground state (20 atoms, 36 k-points, 144-point k-mesh for the field's response in a reduced basis): 2.5 min on 16 vCPUs (AMD EPYC)."]}}